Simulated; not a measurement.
{"formula": "CeCuAl", "space_group": "P-62m", "property": "magnetic moments under pressure", "method": {"name": "r²SCAN, from cells of slightly less and more volume with the shape and atoms relaxed, at 0 K", "program": "dft", "known_error": "In our tests of r²SCAN on three strongly magnetic metals, the net moment's fall with pressure was within 12% of the measured one in two of them, but three times too small in YFe₂, and in 29 crystals whose d ln m/d ln V was 1 or more, another meta-GGA found no magnetic order in half, and typically differed by a factor of two in the rest."}, "notes": ["The remaining notes are on the crystal's structure and ground state.", "r²SCAN leaves the 4f electron of trivalent Ce at the Fermi level, which can make an insulator a metal. A partly filled 4f shell has several states in r²SCAN, and a calculation can end in one that is up to 0.1 eV per atom above the lowest.", "r²SCAN can give a metal moments that are too large, or that the real one lacks, and can choose the wrong order."], "caution": "Some of these results are doubtful; see the notes after them.", "structure": {"cell": {"a": 7.035, "c": 4.231}, "sites": [["Ce", "3f", 0.4238, 0, 0], ["Cu", "1a", 0, 0, 0], ["Cu", "2d", "1/3", "2/3", 0.5], ["Al", "3g", 0.7701, 0, 0.5]], "relaxed_in": "r²SCAN", "starting_structure": "a calculated one from the Materials Project"}, "values": {"log_moment_slope_with_log_volume": null, "hydrostatic_bulk_modulus_GPa": null}, "ground_state": {"method": "r²SCAN", "program": "dft", "energy_above_hull_meV_per_atom": 5, "magnetic_order": "antiferromagnetic"}, "notes_on_the_results": {"notes": ["Under pressure the cell has a strain that costs next to nothing, so no slope is given.", "Its elastic constants didn't settle whether the structure is mechanically stable, and these results are for it with its symmetry kept.", "The remaining notes are on the crystal's structure and ground state.", "The crystal lies 5 meV per atom above another structure of this formula, one built by analogy with a form of CeAuAl, in space group Pnma.", "In its magnetic order, a distortion shifts atoms by up to 0.01 Å, which is averaged out in the structure that is given."]}, "run_times": {"this_property": ["r²SCAN relaxation in a fixed cell, with its SCF unconverged, 3 runs (18 atoms, 240 k-points, spin-polarised): 5.7 to 7.0 min each on 16 vCPUs (AMD EPYC), summing to 20 min.", "r²SCAN relaxation in a fixed cell, 4 runs (18 atoms, 240 k-points, spin-polarised): from 39 min to 53 min (both of those: 5 steps) on 32 vCPUs (AMD EPYC), summing to 3.1 h.", "r²SCAN relaxation in a fixed cell (18 atoms, 240 k-points, spin-polarised, 4 steps): 16 min on 16 vCPUs (AMD EPYC).", "r²SCAN relaxation in a fixed cell, stopped by an error (18 atoms, 240 k-points, spin-polarised): 7.7 min on 16 vCPUs (AMD EPYC).", "Together these used 111 vCPU-hours."]}}